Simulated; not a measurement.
{"formula": "WNi4Ru", "space_group": "F-43m", "property": "electric field gradients and quadrupole couplings", "method": {"name": "r²SCAN", "program": "our DFT code", "known_error": "In our tests on 74 crystals, none a known magnet or with a U, 83 quadrupole couplings lay typically 10% from the measured ones, but small ones can be far off, and in four salts with nearly degenerate d orbitals Fe's Mössbauer splittings were mostly 1.6 to 3 times too large."}, "notes": ["The gradients are for atoms at rest. Vzz is the tensor's principal value of largest size. A coupling is the size of eQVzz/h, for the isotope's tabulated quadrupole moment Q (Stone, IAEA, INDC(NDS)-0833, 2021).", "Spin–orbit coupling is left out, which can move the gradients at and beside W. In our tests it moved some heavy elements' by next to nothing, and Bi's in Bi₂Se₃ by over half.", "The gradient at Ni is less sure than the known error says. In our repeats of gradients over 0.3 × 10²¹ V/m² that passed our other checks, our DFT code's and VASP's sizes differed by over a quarter at 17 of 48 sites of Ni and 12 of 44 of Ir, against 4% of all others.", "The gradients are those of the magnetic state, whose order, uneven filling of the orbitals or slight distortion can give a site a gradient or an asymmetry that the structure's symmetry forbids. Where it makes a site's atoms differ, the largest is given. An NQR line leaves out the hyperfine field of that order, which would split it.", "The remaining notes are on the crystal's structure and ground state.", "The magnetic orders were compared without spin–orbit coupling, which is strong on Ru, and can change which is lowest.", "r²SCAN can give a metal moments that are too large, or that the real one lacks, and can choose the wrong order."], "values": {"sites": {"W": {"Vzz_1e21_V_per_m2": 0.0}, "Ni": {"Vzz_1e21_V_per_m2": 0.31, "asymmetry": 0.0, "Vzz_axis": "along ⟨111⟩", "isotope": "61Ni", "quadrupole_coupling_size_MHz": 1.21, "highest_NQR_line_MHz": 0.607}, "Ru": {"Vzz_1e21_V_per_m2": 0.0}}}, "structure": {"cell": {"a": 6.535}, "sites": [["W", "4a", 0, 0, 0], ["Ni", "16e", 0.6246, 0.6246, 0.6246], ["Ru", "4c", 0.25, 0.25, 0.25]], "relaxed_in": "r²SCAN", "starting_structure": "a calculated one from the Alexandria database"}, "ground_state": {"method": "r²SCAN", "program": "our DFT code", "energy_above_hull_meV_per_atom": 44, "magnetic_order": "ferromagnetic"}, "notes_on_the_results": {"notes": ["Among the atoms of Ni, Vzz lies along 4 different directions.", "By Löwdin's projections, Ni's d orbitals hold 8.78 electrons, and dxy + dx²−y² − (dxz + dyz)/2 − dz² is +0.04, with z along the axis of Vzz. These counts move charge from anions to cations, so they compare only between sites with like neighbours, and to about 0.03 electron. A positive imbalance makes Vzz more positive, but uneven p orbitals, which aren't counted, often outweigh it."]}, "run_times": {"this_property": ["Our DFT code, r²SCAN single point with electric field gradients (6 atoms, 18×18×18 k-mesh, spin-polarised): 44 s on 16 vCPUs (Intel Xeon).", "Our DFT code, r²SCAN single point with electric field gradients (6 atoms, 14×14×14 k-mesh, spin-polarised): 2.4 min on 4 vCPUs (Intel Xeon).", "Our DFT code, r²SCAN single point (6 atoms, 12×12×12 k-mesh, spin-polarised): 1.8 min on 4 vCPUs (Intel Xeon).", "Together these used 28 vCPU-minutes."]}}